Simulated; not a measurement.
{"film": "amorphous In–Ga–Zn oxide (In:Ga:Zn = 4:1:1)", "defect": "one added H", "method": "Plane-wave PAW DFT in VASP 6.6.1, with the potentials In_d, Ga_d_GW, Zn, O and H, at 450 eV, in a periodic amorphous cell of about 72 metal atoms, made self-consistent at the one k-point (¼, ¼, ¼). Each run begins with a rough one in PBEsol, which in a charged cell gives a BRMIX warning, as it starts from neutral atoms. Every run is a single point at a structure that r²SCAN relaxed in our DFT code, in a cell that a learned potential had quenched. A defect's structure is a minimum from a search about one site. It needn't be the lowest there, nor its charge the stable one. The cell has one defect for about 100 O, and a uniform background cancels any charge. Its O are matched to the perfect film's by the least movement, which also names any vacant site, and a distance from the defect is from the nearest of that site and its H. r²SCAN and LAK are meta-GGAs, and HSE06 is a screened hybrid. A quadrupole coupling, as NMR sees it, is C_Q = eQV_zz/h, where V_zz is the largest principal value in size of the electric field gradient at the nucleus, with the atoms at rest and no spin. η is that tensor's asymmetry, from 0 to 1, and near 1 the sign of C_Q means little. Q is 2.85783 for ²H, −25.58 for ¹⁷O, 772 for ¹¹⁵In, 107 for ⁷¹Ga and 122 for ⁶⁷Zn, in mb (Pyykkö, Mol. Phys. 116, 1328, 2018), the last good to 8%. The cores are frozen, so their polarisation is left out. The atoms described are any H, any hydroxyl's O, the nearest metal to any H on metal and, where electrons are trapped, the nearby metal or pair of metals whose spheres gain most s electrons in r²SCAN. Beside an H, those must also match the metals that hold the electrons in our DFT code. If that leaves no O or no metal, the most changed one is added, which is that within 4 Å whose 1s level the defect moves most, up or down. In, Ga and Zn count as bonded to O within 2.65, 2.35 and 2.5 Å, and to H within 2.45, 2.2 and 2.25, and H to O within 1.3.", "film's_making": "The film is modelled by 7 cubic, periodic and stoichiometric cells of 174 atoms, with no surface and no hydrogen of their own. A learned potential cooled each from a melt, at 10 K/ps from 1,900 to 700 K, at no pressure. 1 more of this film's cells was dropped for beginning to crystallise. r²SCAN relaxed the cells to zero pressure, though a cube keeps a shear stress of about 1 GPa, and aged them: it put a vacancy (neutral, and +2) or a proton at each O, or a hydride beside each metal atom, relaxed, undid that and relaxed again, and kept any form that was over 0.04 eV lower with no O–O or metal–metal bond. A wider search can still find lower ones. A sputtered or ALD film isn't made so, and its structure may differ.", "known_errors": "Against PySCF's r²SCAN with all electrons in 11 small molecules, the gradients at In, Ga and Zn were on average 10 to 12% too small with the usual potentials, and 2 to 4% with semicore ones, which free the next s and p shells. With either they were about 4% too small at O, and 3% too large at H. In four cells of amorphous InGaZnO₄, semicore potentials raised In's by 10%, Ga's by 9% and Zn's by 4%. No value here is corrected for that. In five defects' cells with the usual potentials, a cutoff of 600 eV or four k-points moved an element's in r²SCAN by under 1% on average. No larger cell was tried, and no second code has repeated a film.", "lab_check": "Against seven measured couplings of Zn, Ga and O in crystalline oxides and hydroxides, r²SCAN's median miss was 20%, which misses our bar of 15%, LAK's 20% and HSE06's 18%. r²SCAN's were 20 to 26% too small at three Ga, 43% at the one Zn, and up to 17% too large at three O. With semicore potentials, which we tried afterwards, its median miss was 18%. We found none at In or H, or in a film.", "series": "Quadrupole couplings: added H atoms in amorphous In–Ga–Zn oxide (In:Ga:Zn = 4:1:1)", "cell": {"name": "cell 3, site 166", "atoms_with_no_defect": "In48 Ga12 Zn12 O102", "side_Å": 13.18, "film's_density_g/cm³": 6.37}, "charge": "−1", "hydrogen_is": "a hydroxyl", "atoms_within_4_Å_of_the_defect_or_described_below,_by_their_numbers_in_this_cell,_xyz_in_Å": "H 174: 0.00 0.00 0.00; O 166: -0.98 0.10 0.12; O 139: 1.67 -0.21 -0.02; Ga 54: -1.51 1.67 -0.98; O 92: 0.15 -1.34 -2.14; O 118: 0.08 2.52 -0.30; In 20: -1.80 -1.45 -1.26; In 6: 1.03 1.97 1.52; Ga 50: 1.85 -1.48 -1.43; O 91: -1.88 0.40 -2.46; In 13: 2.21 -1.59 1.55; In 8: -1.13 -1.80 2.36; O 86: -1.66 -2.70 0.40; O 78: 1.85 0.22 2.61; O 108: -2.35 -0.13 2.62; Zn 69: -3.34 0.19 1.13; O 171: -3.12 1.90 0.02; In 2: 3.57 0.92 -0.38; O 109: 0.67 -2.83 2.35; In 3: -0.03 0.20 -3.74; O 81: -3.72 -0.76 -0.58; O 103: 2.63 -2.84 -0.21; In 27: -0.64 2.94 3.47", "about_this_form": ["Its H is bonded as at charge +1, and metals nearby trap the two further electrons. Except in Ga-rich films with no In, such forms nearly always lie over their site's form at +1 in HSE06, even with the Fermi level at the conduction edge.", "The film doesn't go back once this defect is undone, so its changes include a lasting rearrangement."], "nuclei": [{"nucleus": "²H of atom 174", "is": "a hydroxyl's H", "neighbours_(and_how_many_O_each_metal_has)": "nearest O at 0.992 and 1.68 Å; its O has Ga at 1.99 Å (5 O), In at 2.23 Å (6 O)", "C_Q_MHz": {"r²SCAN": 0.207, "LAK": 0.205, "HSE06": 0.208}, "η": {"r²SCAN": 0.04, "LAK": 0.04, "HSE06": 0.03}}, {"nucleus": "¹⁷O of atom 166", "is": "a hydroxyl's O", "neighbours_(and_how_many_O_each_metal_has)": "Ga at 1.99 Å (5 O), In at 2.23 Å (6 O); H at 0.992 Å", "from_the_defect_Å": 0.99, "in_the_perfect_film": "Ga at 2.00 Å (5 O), Zn at 2.07 Å (5 O), In at 2.27 Å (6 O), In at 2.30 Å (6 O)", "moved_from_there_Å": 0.4, "in_the_perfect_film_in_r²SCAN": {"C_Q_MHz": 1.67, "η": 0.85}, "C_Q_MHz": {"r²SCAN": -5.0, "LAK": -5.21, "HSE06": -5.04}, "η": {"r²SCAN": 0.56, "LAK": 0.53, "HSE06": 0.55}}, {"nucleus": "¹¹⁵In of atom 6", "is": "a metal with a share of the trapped electrons", "neighbours": "O at 2.13, 2.18 and 2.21 Å; nearest metal In at 2.74 Å", "from_the_defect_Å": 2.69, "in_the_perfect_film": "O at 2.07, 2.15, 2.15, 2.19, 2.30 and 2.33 Å; nearest metal Zn at 3.11 Å", "moved_from_there_Å": 0.85, "s_electrons_gained_in_r²SCAN": 0.17, "in_the_perfect_film_in_r²SCAN": {"C_Q_MHz": 204, "η": 0.78}, "C_Q_MHz": {"r²SCAN": 365, "LAK": 366, "HSE06": 382}, "η": {"r²SCAN": 0.37, "LAK": 0.42, "HSE06": 0.4}}, {"nucleus": "¹¹⁵In of atom 27", "is": "a metal with a share of the trapped electrons", "neighbours": "O at 2.10, 2.16, 2.23 and 2.34 Å; nearest metal In at 2.74 Å", "from_the_defect_Å": 4.59, "in_the_perfect_film": "O at 2.06, 2.08, 2.13, 2.23, 2.30 and 2.43 Å; nearest metal Ga at 2.99 Å", "moved_from_there_Å": 1.1, "s_electrons_gained_in_r²SCAN": 0.12, "in_the_perfect_film_in_r²SCAN": {"C_Q_MHz": 317, "η": 0.78}, "C_Q_MHz": {"r²SCAN": 263, "LAK": -272, "HSE06": 279}, "η": {"r²SCAN": 0.96, "LAK": 0.97, "HSE06": 0.99}}], "other_atoms_within_4_Å": {"columns": "the atom (and its neighbours), its distance from the defect in Å, C_Q in MHz in the perfect film in r²SCAN, the same here in r²SCAN, LAK and HSE06, and η here in r²SCAN", "rows": ["O 139 (In2Ga, was In3Ga) 1.68 3.11 2.02 1.96 2.05 0.89", "Ga 54 (5 O) 2.46 11.2 -9.6 9.6 10.0 0.99", "O 92 (In3Ga) 2.53 3.50 3.21 3.13 3.21 0.41", "O 118 (In2Ga) 2.54 4.90 5.49 5.04 5.76 0.28", "In 20 (6 O) 2.63 270 136 136 143 0.80", "Ga 50 (5 O) 2.77 14.5 27.0 27.0 27.6 0.23", "O 91 (In3Ga) 3.12 -1.65 -1.31 -1.40 -1.26 0.74", "In 13 (6 O, was 5 O) 3.14 184 -168 -165 -176 0.99", "In 8 (5 O) 3.18 292 302 298 317 0.49", "O 86 (In2Ga) 3.20 4.38 4.50 4.10 4.72 0.48", "O 78 (In3Zn) 3.21 1.05 1.90 1.83 1.97 0.67", "O 108 (InGaZn, was In2GaZn) 3.52 3.46 4.93 4.54 5.15 0.54", "Zn 69 (4 O, was 5 O) 3.53 26.3 -30.0 -30.3 -31.5 0.17", "O 171 (In2GaZn) 3.66 3.04 2.94 2.72 3.15 0.81", "In 2 (5 O) 3.70 -387 363 359 383 0.82", "O 109 (In3) 3.74 5.82 6.24 5.76 6.53 0.74", "In 3 (6 O) 3.74 163 152 151 162 0.22", "O 81 (In2Zn2) 3.84 2.86 3.39 3.16 3.54 0.43", "O 103 (In3Ga) 3.88 4.78 2.41 2.17 2.54 0.29"]}, "run_times": ["r²SCAN ground state, with core levels and field gradients, in VASP, 2 runs (174 to 175 atoms): 561 to 565 s each on 16 vCPUs (AMD EPYC, Intel Xeon).", "LAK ground state, with core levels and field gradients, in VASP (175 atoms): 759 s on 16 vCPUs (Intel Xeon).", "HSE06 ground state, with core levels and field gradients, in VASP (175 atoms): 2,681 s on 16 vCPUs (AMD EPYC)."]}